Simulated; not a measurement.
{"formula": "NiIrPt", "space_group": "P4mm", "property": "Bader charges", "method": {"name": "r²SCAN, with Bader's analysis of the density", "program": "our DFT code", "known_error": "In our tests on over 100 crystals, our DFT code's and VASP's mean charges of an element differed by 0.01 e in the median, and by about 0.3 e at most, in perchlorates, where our DFT code's match a calculation with all the electrons."}, "notes": ["Sites are numbered by element in the order of the structure's list, and are given only where an element's atoms differ by 0.05 e or more.", "A Bader charge is not an oxidation state: in a salt it's usually smaller, and in an alloy it also counts how the atoms share the space.", "Our own script averages the atoms' charges, and gives any maximum of the density on a bond between two like atoms of a non-metal or metalloid to those atoms.", "Electrons between the atoms, as in an electride, count as an atom's unless the density has a maximum there.", "The values leave out spin–orbit coupling.", "The remaining notes are on the crystal's structure and ground state.", "r²SCAN can give a metal moments that are too large, or that the real one lacks, and can choose the wrong order."], "values": {"mean_charges_e": {"Ni": 0.41, "Ir": -0.04, "Pt": -0.37}, "charges_of_unlike_sites_e": {"Ni1": 0.45, "Ni2": 0.36, "Ir1": 0.06, "Ir2": -0.14, "Pt1": -0.44, "Pt2": -0.29}, "mean_basin_volumes_Å3": {"Ni": 9.8, "Ir": 14.5, "Pt": 16.1}}, "structure": {"cell": {"a": 2.713, "c": 10.982}, "sites": [["Ni", "1a", 0, 0, 0], ["Ni", "1a", 0, 0, 0.3258], ["Ir", "1a", 0, 0, 0.6536], ["Ir", "1b", 0.5, 0.5, 0.4843], ["Pt", "1b", 0.5, 0.5, 0.1621], ["Pt", "1b", 0.5, 0.5, 0.8375]], "relaxed_in": "r²SCAN", "starting_structure": "a calculated one from the Alexandria database"}, "ground_state": {"method": "r²SCAN", "program": "our DFT code", "energy_above_hull_meV_per_atom": 46, "magnetic_order": "antiferromagnetic"}, "run_times": {"this_property": ["Our DFT code, r²SCAN single point with Bader charges (12 atoms, 675 k-points, spin-polarised): 46 s on 16 vCPUs (AMD EPYC)."]}}